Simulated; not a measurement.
{"formula": "Rb2NaGaF6", "space_group": "Fm-3m", "property": "lattice thermal conductivity", "of": {"temperature_K": 600}, "method": {"name": "the phonons' Boltzmann equation with three-phonon, four-phonon and isotope scattering, and wave-like tunnelling between branches, on forces from r²SCAN", "program": "The DFT code, phono3py 4.13 and FourPhonon 1.3, with our own scripts for the force constants", "known_error": "In our tests near 300 K, some in PBEsol, crystals that were too anharmonic for this method or had imaginary modes came out at 0.3 to 4 times the measured value."}, "notes": ["The crystal is taken as perfectly ordered, and any mixing of its elements on one kind of site, as in a solid solution, would usually lower the conductivity, and greatly if their masses differ widely.", "Wavevectors q are in the reciprocal axes of the conventional cell.", "The remaining notes are on the crystal's structure and ground state.", "The gap of a halide in r²SCAN is typically 25 to 35% too narrow, by our tests."], "caution": "Some of these results are doubtful; see the notes after them.", "values": {"conductivity_W_per_m_K": null}, "structure": {"cell": {"a": 8.378}, "sites": [["Rb", "8c", 0.25, 0.25, 0.25], ["Na", "4a", 0, 0, 0], ["Ga", "4b", 0.5, 0.5, 0.5], ["F", "24e", 0.2728, 0, 0]], "relaxed_in": "r²SCAN", "starting_structure": "a calculated one from the Materials Project"}, "ground_state": {"method": "r²SCAN", "program": "dft", "energy_above_hull_meV_per_atom": 0, "magnetic_order": "none"}, "notes_on_the_results": {"notes": ["The conductivity isn't settled, since in displacements as large as thermal motion's at 600 K the cubic forces are 32.9% of the harmonic ones, and we trust force constants of the lattice at rest only up to 30%. The fitted force constants give no imaginary phonon.", "Its phonons' widths are on average 12.5% of their frequencies, where we trust this perturbation theory only up to 8%. Without four-phonon scattering, whose calculated rates are unsure once they are so high, the mean width would be 6.9%. The solution itself came to 1.26 W/(m K), as a mean over directions. That and the figures below may be far off, and count as no values. In our tests, crystals that were too anharmonic mostly came out at 0.4 to 0.9 times their measured conductivities, but CuI at 4 times. The force constants were fitted to the forces in 52 randomly displaced supercells, with Born charges found by perturbation theory with r²SCAN.", "The heat capacity is 2.72 MJ/(m³ K). In displacements as large as classical thermal motion's, the cubic forces are 33% of the harmonic ones. The strongest bonds set that figure, which says little of a loosely held atom. Over all the modes, most of which carry little heat, the phonons' widths are on average 12.5% of their frequencies, and would be 6.9% without four-phonon scattering. Four-phonon collisions make 30% of the scattering of those that carry the heat.", "Half of the heat is carried by phonons below 50 cm⁻¹, and nine tenths below 113, in a spectrum that reaches 531 and whose widest gap runs from 422 to 464. Half is carried by free paths of over 10 nm, in modes that hold 0.99% of the heat capacity. Half is carried by phonons that are faster than 2.3 km/s, and half by those that live longer than 4.4 ps. These medians follow whichever modes still carry the heat, so more scattering can raise them.", "By frequency, in steps of 50 cm⁻¹ from zero, the shares of the heat are 50, 40, 3, 0, 1 and 2%, with 4% above 300. By branch, counted from the lowest at each wavevector, the first 6 carry 28, 30, 30, 1, 1 and 1%, and the other 24 together 11%.", "These are the 8 modes with the largest shares of the heat on this mesh of 729 wavevectors, each with its number of equivalent wavevectors, its frequency, speed and lifetime, and their joint share: branch 3 at q = (1/9, 1/9, 1/9), ×8, 34 cm⁻¹, 4.3 km/s, 8.6 ps, 9.5%; branch 3 at q = (2/9, 2/9, 0), ×12, 54 cm⁻¹, 3.9 km/s, 4.8 ps, 4.9%; branch 3 at q = (1/3, 1/9, 1/9), ×24, 62 cm⁻¹, 3.6 km/s, 2.7 ps, 4.5%; branch 3 at q = (2/9, 0, 0), ×6, 39 cm⁻¹, 4.2 km/s, 5.7 ps, 4.0%; branch 1 at q = (1/3, 1/9, 1/9), ×24, 37 cm⁻¹, 2.4 km/s, 5.3 ps, 3.7%; branch 2 at q = (1/3, 1/9, 1/9), ×24, 37 cm⁻¹, 2.4 km/s, 5.3 ps, 3.7%; branch 2 at q = (1/9, 1/9, 1/9), ×8, 20 cm⁻¹, 2.5 km/s, 8.9 ps, 3.4%; branch 1 at q = (1/9, 1/9, 1/9), ×8, 20 cm⁻¹, 2.5 km/s, 8.9 ps, 3.4%. The modes nearest Γ also stand for the longer waves that the mesh misses, so their shares, and those of the lowest frequencies, depend on the mesh. The four-phonon rates are sampled at random, so the lifetime and share of a mode that is scattered mostly that way can be far off.", "It would be 37% higher without four-phonon scattering, the same with one isotope of each element, and the same by relaxation times, which treat every collision as resisting the flow. Tunnelling between modes gives 24% of it, or 0.30 W/(m K), which is left out of the shares of the heat above. Our own correction for the longest sound waves, which phono3py's mesh samples poorly, gives 10% of the conductivity. In grains of 100 nm, whose walls scatter every phonon, it is 1.14 W/(m K), or 90% as much. That includes 0.30 W/(m K) of tunnelling, which was calculated again with the walls' scattering added to the modes' widths. Of the heat in those grains, tunnelling aside, half is carried below 53 cm⁻¹ and nine tenths below 124, and the lowest three branches carry 86%. Tunnelling isn't calculated again for the mean values without four-phonon scattering and with one isotope of each element, but is held at 0.30 W/(m K).", "By the fitted force constants, the lowest optical mode at Γ is 96 cm⁻¹, with 100% of its kinetic energy on Rb; and the lowest mode of the waves that double the cell, at L, is 68 cm⁻¹, moving the atoms mostly across the wavevector, with 62% of its kinetic energy on Rb, 22% on F and 16% on Ga. A mode can be low because its atoms are heavy, so these shares needn't show which atom is held most loosely.", "At 600 K its phonons are strongly damped. Heat then also shifts their frequencies, which is left out, and can change the value by a third or more.", "A separate calculation of its harmonic spectrum, by frozen waves, found no imaginary mode at its own wavevectors."]}, "run_times": {"this_property": ["Drawing of randomly displaced supercells: 1 s on 4 vCPUs (Intel Xeon).", "r²SCAN single point, 46 runs: from 11 s (30 atoms, 4 k-points) to 27 s (40 atoms, 2×2×2 k-mesh) on 4 vCPUs (Intel Xeon), summing to 15 min.", "r²SCAN single point, 10 runs (50 atoms): from 5 s to 23 s (both of those: 2×2×2 k-mesh) on 16 vCPUs, summing to 2.4 min.", "r²SCAN DFPT permittivity and Born charges with their ground state (10 atoms, 4×4×4 k-mesh, further k-points of its own for the field's response): 19 s on 4 vCPUs (Intel Xeon).", "phono3py and FourPhonon, phonon Boltzmann transport with three-phonon scattering and randomly sampled four-phonon processes, after a fit of force constants to given forces (10 atoms, 729 three-phonon q-points): 60 s on 16 vCPUs (AMD EPYC).", "Together these used 1.9 vCPU-hours."]}}